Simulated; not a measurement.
{"formula": "La3NiC4", "space_group": "C2/m", "property": "electric field gradients and quadrupole couplings", "method": {"name": "r²SCAN", "program": "our DFT code", "known_error": "In our tests on 74 crystals, 83 quadrupole couplings of various elements lay typically 10% from the measured ones, and within 25% four times in five, though small ones can be far off."}, "notes": ["The gradients are for atoms at rest. Vzz is the tensor's principal value of largest size. A coupling is the size of eQVzz/h, for the isotope's tabulated quadrupole moment Q (Stone, IAEA, INDC(NDS)-0833, 2021). A site's number counts its element's sites in the structure's order.", "The gradient at Ni is less sure than the known error says. In our repeats of gradients over 0.3 × 10²¹ V/m² that passed our other checks, our DFT code's and VASP's sizes differed by over a quarter at 17 of 48 sites of Ni and 12 of 44 of Ir, against 4% of all others."], "caution": "Some of these results are doubtful; see the notes after them.", "structure": {"cell": {"a": 16.41, "b": 3.868, "c": 4.416, "beta": 99.54}, "sites": [["La", "2a", 0, 0, 0], ["La", "4i", 0.1759, 0, 0.7111], ["Ni", "2d", 0, 0.5, 0.5], ["C", "4i", 0.337, 0, 0.7785], ["C", "4i", 0.406, 0, 0.6575]], "relaxed_in": "r²SCAN", "starting_structure": "a calculated one from the Open Quantum Materials Database"}, "values": {"sites": {"La1": {"Vzz_1e21_V_per_m2": 35.8, "asymmetry": 0.02, "Vzz_axis": "at 76° to its shortest bond (to C)", "isotope": "139La", "quadrupole_coupling_size_MHz": 178, "highest_NQR_line_MHz": 38.2}, "La2": {"Vzz_1e21_V_per_m2": 9.8, "asymmetry": 0.49, "Vzz_axis": "at 42° to its shortest bond (to C)", "isotope": "139La", "quadrupole_coupling_size_MHz": 48.8, "highest_NQR_line_MHz": 10.2}, "Ni": {"Vzz_1e21_V_per_m2": -5.05, "asymmetry": 0.34, "isotope": "61Ni", "quadrupole_coupling_size_MHz": 19.8, "highest_NQR_line_MHz": 10.1}, "C1": {"Vzz_1e21_V_per_m2": -4.05, "asymmetry": 0.05}, "C2": {"Vzz_1e21_V_per_m2": -3.94, "asymmetry": 0.04}}}, "ground_state": {"method": "r²SCAN", "program": "our DFT code", "energy_above_hull_meV_per_atom": 6, "magnetic_order": "none"}, "notes_on_the_results": {"notes": ["At Ni, C1 and C2, a coarser mesh of k-points may change the gradient by up to a quarter, or by 0.04 × 10²¹ V/m² where it is small.", "The remaining notes are on the crystal's structure and ground state.", "The crystal's relaxation began in space group P-1 with 8 atoms in the primitive cell, and ended within 0.03 Å of the higher symmetry of space group C2/m."]}, "run_times": {"this_property": ["Our DFT code, r²SCAN single point with electric field gradients, 2 runs (8 atoms): 28 s (1,512 k-points) and 49 s (2,880 k-points) on 16 vCPUs (AMD EPYC)."]}}